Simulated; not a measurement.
{"material": "amorphous SiO₂/largely crystalline HfO₂ with an oxide layer of Cs, at 3.6×10¹⁴ cations/cm²", "family": "thinner and thicker dipole layers between amorphous silica and largely crystalline hafnia", "design": {"dopant": "Cs", "codopant": null, "share": 50, "cations": 4}, "added_cations_1e14_per_cm2": {"Cs": 3.63}, "method": "Learned potentials made this structure. NEP89 quenched the two films, and PET-MAD relaxed them, and then, with every mass set to 25 u, melted the middle of the stack at 5000 K, held it at 3200 K for 4.5 ps, cooled it to 1400 K in 9 ps and then to 100 K, and relaxed it. r²SCAN at 500 eV (PAW, Γ point, dipole correction) then relaxed it for up to 12 steps, towards 0.12 eV/Å. Atoms tagged 0 stayed where the potentials put them, and those tagged 2 moved as one body. The undoped stacks' and crystalline oxides' values were calculated beforehand in the DFT code, with the same PAW files. A threshold shift is the vacuum step of a blank, which is the same stack with a layer of HfO₂, less this stack's. The blank's layer has as many cations as this one. What HSE06 adds to the blank is taken from a blank with eight. No cell was tested for whether bonds still join the silica to the hafnia.", "check_against_measurements": "At this dose the method failed its check. With La, Al and Y, mean shifts from the blank were 0.165 V off, where predicting no shift gives 0.166, though the three came out in the measured order. From the stack with no layer, which wasn't the check's zero, they were 0.05 V off. The measured values were interpolated or scaled from other doses, and the other elements and quantities are unchecked at this one. No measured shift was compared for Cs.", "limits": "There is no silicon channel, gate metal or fixed charge, and the layer was put at the interface by hand. The potentials have no explicit long-range electrostatics. PET-MAD's energies favour large dipoles more than r²SCAN's do, so it probably exaggerates differences between layers. The slab's free faces can set its gap. The melt's height is fixed by an assumed volume for each oxide, which the added thickness mostly repeats.", "note": "This is one small glass. Its step scatters from glass to glass by 0.6 to 1.2 V, depending on the layer, so only the mean of many is a prediction. A state's shares are as the DFT code divides it among the atoms, and another division would give other shares.", "zero_of_the_shifts": "The blank only adds HfO₂ to HfO₂, which should shift nothing, yet its vacuum step lies 0.21 ± 0.05 V from that of the stack with no layer, for an unknown cause. So the zero of these shifts is unsure by about that much, and those from the blank were mostly more negative than the measured ones.", "threshold_shift_of_all_cells_V": {"mean": -1.535, "standard_error": 0.116, "cells": 126, "mean_from_the_stack_with_no_layer": -1.317}, "r2SCAN": {"vacuum_step_hafnia_less_silica_eV": 2.804, "slab_gap_eV": 0.905, "highest_filled_state_shares": {"O": 0.93, "Si": 0.0, "Hf": 0.05, "Cs": 0.02}, "lowest_empty_state_shares": {"O": 0.65, "Si": 0.34, "Hf": 0.0, "Cs": 0.01}, "threshold_shift_V": -4.697, "largest_force_left_eV_per_angstrom": 0.041, "dopants": {"Cs": {"effective_coordination_number": 3.39, "oxygen_bond_angstrom": 2.906, "share_of_its_oxygens_on_Si": 0.17, "share_of_its_oxygens_on_Hf": 0.83}}, "Si_O_Si_bridges": 48, "oxygens_on_one_Si": 0, "O_O_bonds": 0}, "structure_from_the_learned_potentials": {"cell_angstrom": [10.5, 10.5, 28.0], "elements": "O O O Si O Si O Si O O O Si Si O Si O Si O O Si O O O Si Si O O O Si Si O Si O Si O Si O Si O Si O O Si O Si O O O O Si O O O O O O O O O O Si O Si O Si O O O O O Si O O O O O Hf O Hf Hf Hf Hf O O O O Hf O O Hf O O Hf O O Hf O O Hf O O O Hf O O O O Hf O Hf Hf O O O Hf O Hf O Hf O Hf O O Hf O O O O O O O O O O Hf Hf O Hf O Hf O O Hf O Cs Cs O O Cs Cs", "tags": "000101100101110000010110110111000110101010011011010010101100001101010001111121112211212122222212221121112121221222111212111222212112112122122112111111", "positions_angstrom": [[5.747, 2.725, 7.351], [1.735, 3.892, 5.382], [0.318, 4.396, 7.529], [6.278, 3.05, 8.81], [6.294, 5.914, 7.211], [4.76, 3.716, 11.283], [1.414, 3.893, 9.792], [0.259, 4.372, 5.901], [9.318, 0.576, 5.12], [8.206, 5.534, 11.92], [5.131, 6.697, 5.115], [9.822, 8.794, 10.965], [0.631, 5.044, 8.945], [0.628, 2.237, 11.735], [8.843, 1.992, 5.781], [10.344, 5.91, 5.498], [7.461, 5.685, 8.313], [9.013, 8.357, 5.76], [1.593, 8.544, 7.484], [6.702, 8.971, 10.789], [6.5, 4.325, 5.16], [5.688, 8.943, 9.527], [10.105, 10.178, 11.834], [5.953, 2.95, 5.762], [1.63, 8.007, 8.984], [6.437, 7.66, 11.779], [3.918, 0.04, 8.347], [9.802, 5.43, 9.843], [9.763, 5.779, 11.426], [4.284, 8.963, 8.693], [9.634, 3.344, 5.291], [9.035, 6.769, 5.962], [1.346, 0.962, 8.153], [1.464, 3.64, 11.381], [5.671, 2.463, 11.919], [6.416, 5.857, 5.581], [0.419, 8.705, 9.798], [2.049, 9.017, 6.002], [6.814, 1.77, 9.663], [10.226, 0.905, 8.184], [6.989, 6.33, 9.721], [4.352, 7.884, 7.454], [3.193, 3.701, 6.11], [1.518, 6.393, 8.955], [6.776, 6.115, 11.311], [0.735, 9.336, 5.144], [3.062, 8.421, 9.651], [5.528, 5.122, 11.746], [9.304, 1.963, 7.35], [6.847, 1.478, 11.257], [8.743, 6.346, 7.535], [9.842, 10.011, 7.457], [0.498, 4.847, 12.061], [4.4, 3.028, 5.197], [8.294, 8.894, 10.409], [3.531, 5.275, 6.591], [5.005, 3.641, 9.682], [3.132, 3.638, 11.724], [7.236, 1.981, 5.445], [2.794, 10.474, 6.109], [9.833, 9.723, 5.857], [7.792, 6.409, 5.007], [9.879, 1.228, 11.29], [8.393, 1.746, 11.81], [3.943, 6.858, 6.217], [9.777, 1.104, 9.708], [7.516, 4.09, 8.63], [10.019, 7.369, 11.783], [2.828, 7.73, 5.404], [3.059, 2.506, 7.232], [2.815, 0.906, 7.462], [6.483, 10.411, 11.556], [2.192, 9.26, 15.393], [4.148, 10.449, 17.226], [0.379, 2.697, 17.342], [0.375, 7.953, 17.36], [0.472, 5.564, 22.563], [5.743, 2.741, 19.342], [9.193, 4.022, 17.786], [0.52, 1.332, 18.83], [2.223, 8.229, 21.458], [7.471, 5.565, 22.563], [0.286, 5.198, 17.235], [2.227, 0.194, 18.85], [7.473, 6.818, 20.979], [5.738, 0.222, 19.181], [9.221, 8.228, 21.461], [2.223, 2.675, 19.284], [7.47, 4.093, 21.175], [5.718, 2.978, 21.465], [0.471, 9.344, 21.175], [9.22, 4.417, 22.99], [7.473, 0.313, 22.569], [7.469, 1.567, 20.987], [7.473, 7.965, 17.34], [0.472, 0.312, 22.569], [5.726, 9.666, 22.99], [2.221, 4.415, 22.992], [2.223, 3.975, 17.264], [9.193, 2.74, 19.35], [7.474, 9.346, 21.172], [5.748, 7.99, 19.342], [7.47, 6.592, 18.839], [7.471, 2.712, 17.338], [5.716, 1.61, 22.941], [2.21, 4.04, 15.371], [2.22, 6.858, 22.93], [0.516, 6.572, 18.824], [5.721, 6.86, 22.933], [3.97, 5.565, 22.561], [5.745, 4.02, 17.772], [3.968, 4.092, 21.173], [9.219, 9.664, 22.993], [9.223, 1.608, 22.941], [2.228, 9.223, 17.292], [9.187, 7.985, 19.354], [5.75, 9.274, 17.781], [2.219, 1.605, 22.944], [9.193, 9.271, 17.803], [5.719, 4.419, 22.987], [3.929, 1.334, 18.816], [7.472, 5.175, 17.288], [7.477, 10.428, 17.294], [2.219, 2.975, 21.468], [0.471, 6.817, 20.978], [3.972, 6.818, 20.977], [2.224, 9.663, 22.988], [4.057, 2.697, 17.324], [9.224, 6.858, 22.935], [0.294, 10.445, 17.257], [2.228, 7.922, 19.278], [0.471, 1.565, 20.986], [4.156, 5.202, 17.208], [5.735, 5.469, 19.175], [9.219, 2.977, 21.467], [3.932, 6.577, 18.807], [3.968, 1.566, 20.986], [5.724, 8.229, 21.459], [2.226, 5.443, 18.825], [3.974, 0.312, 22.568], [3.976, 9.345, 21.174], [9.201, 0.224, 19.198], [7.471, 1.346, 18.845], [0.471, 4.092, 21.176], [0.198, 1.289, 14.858], [0.351, 6.681, 14.848], [4.067, 7.948, 17.325], [9.201, 5.469, 19.187], [4.009, 1.308, 14.744], [4.118, 6.644, 14.733]]}, "structure_after_r2SCAN": {"cell_angstrom": [10.5, 10.5, 28.0], "elements": "O O O Si O Si O Si O O O Si Si O Si O Si O O Si O O O Si Si O O O Si Si O Si O Si O Si O Si O Si O O Si O Si O O O O Si O O O O O O O O O O Si O Si O Si O O O O O Si O O O O O Hf O Hf Hf Hf Hf O O O O Hf O O Hf O O Hf O O Hf O O Hf O O O Hf O O O O Hf O Hf Hf O O O Hf O Hf O Hf O Hf O O Hf O O O O O O O O O O Hf Hf O Hf O Hf O O Hf O Cs Cs O O Cs Cs", "tags": "000101100101110000010110110111000110101010011011010010101100001101010001111121112211212122222212221121112121221222111212111222212112112122122112111111", "positions_angstrom": [[5.747, 2.725, 7.351], [1.735, 3.892, 5.382], [0.318, 4.396, 7.529], [6.274, 3.05, 8.828], [6.294, 5.914, 7.211], [4.767, 3.719, 11.29], [1.411, 3.886, 9.801], [0.259, 4.372, 5.901], [9.318, 0.576, 5.12], [8.201, 5.524, 11.898], [5.131, 6.697, 5.115], [9.82, 8.784, 10.968], [0.631, 5.034, 8.967], [0.64, 2.223, 11.72], [8.843, 1.992, 5.781], [10.344, 5.91, 5.498], [7.461, 5.685, 8.313], [9.013, 8.357, 5.76], [1.593, 8.544, 7.484], [6.718, 8.975, 10.782], [6.5, 4.325, 5.16], [5.7, 8.95, 9.508], [10.107, 10.164, 11.82], [5.953, 2.95, 5.762], [1.628, 7.994, 8.99], [6.448, 7.67, 11.754], [3.918, 0.04, 8.347], [9.807, 5.447, 9.842], [9.764, 5.776, 11.443], [4.289, 8.961, 8.709], [9.634, 3.344, 5.291], [9.035, 6.769, 5.962], [1.346, 0.962, 8.153], [1.471, 3.632, 11.404], [5.692, 2.472, 11.895], [6.416, 5.857, 5.581], [0.413, 8.685, 9.784], [2.049, 9.017, 6.002], [6.814, 1.76, 9.644], [10.226, 0.905, 8.184], [6.994, 6.334, 9.706], [4.352, 7.884, 7.454], [3.193, 3.701, 6.11], [1.526, 6.382, 8.911], [6.777, 6.121, 11.31], [0.735, 9.336, 5.144], [3.061, 8.412, 9.638], [5.531, 5.129, 11.714], [9.304, 1.963, 7.35], [6.854, 1.478, 11.253], [8.743, 6.346, 7.535], [9.842, 10.011, 7.457], [0.496, 4.842, 12.05], [4.4, 3.028, 5.197], [8.303, 8.895, 10.374], [3.531, 5.275, 6.591], [5.002, 3.643, 9.674], [3.14, 3.64, 11.694], [7.236, 1.981, 5.445], [2.794, 10.474, 6.109], [9.833, 9.723, 5.857], [7.792, 6.409, 5.007], [9.891, 1.218, 11.304], [8.399, 1.743, 11.779], [3.943, 6.858, 6.217], [9.801, 1.098, 9.704], [7.516, 4.09, 8.63], [10.007, 7.367, 11.776], [2.828, 7.73, 5.404], [3.059, 2.506, 7.232], [2.815, 0.906, 7.462], [6.491, 10.411, 11.533], [2.236, 9.098, 15.592], [4.178, 10.302, 17.414], [0.411, 2.54, 17.514], [0.406, 7.796, 17.531], [0.498, 5.396, 22.747], [5.765, 2.562, 19.511], [9.218, 3.867, 17.983], [0.534, 1.177, 19.021], [2.249, 8.06, 21.642], [7.497, 5.397, 22.747], [0.313, 5.051, 17.404], [2.249, 0.037, 19.031], [7.498, 6.649, 21.163], [5.767, 0.049, 19.377], [9.247, 8.06, 21.645], [2.247, 2.52, 19.43], [7.496, 3.925, 21.359], [5.744, 2.809, 21.649], [0.496, 9.175, 21.359], [9.246, 4.249, 23.174], [7.499, 0.144, 22.753], [7.495, 1.398, 21.171], [7.5, 7.815, 17.522], [0.497, 0.143, 22.753], [5.752, 9.497, 23.174], [2.247, 4.247, 23.176], [2.247, 3.813, 17.481], [9.227, 2.562, 19.516], [7.5, 9.178, 21.356], [5.772, 7.809, 19.511], [7.497, 6.434, 19.033], [7.499, 2.562, 17.524], [5.742, 1.441, 23.125], [2.239, 3.844, 15.551], [2.246, 6.689, 23.114], [0.533, 6.416, 19.015], [5.747, 6.692, 23.117], [3.996, 5.396, 22.745], [5.775, 3.867, 17.976], [3.994, 3.923, 21.357], [9.245, 9.495, 23.177], [9.249, 1.439, 23.125], [2.252, 9.066, 17.518], [9.22, 7.807, 19.518], [5.778, 9.121, 17.986], [2.245, 1.437, 23.128], [9.216, 9.119, 17.998], [5.745, 4.251, 23.171], [3.961, 1.178, 19.014], [7.498, 5.03, 17.469], [7.5, 10.283, 17.476], [2.245, 2.806, 21.652], [0.497, 6.648, 21.162], [3.998, 6.649, 21.161], [2.25, 9.494, 23.172], [4.08, 2.542, 17.506], [9.25, 6.69, 23.119], [0.315, 10.3, 17.426], [2.252, 7.764, 19.43], [0.497, 1.396, 21.17], [4.183, 5.053, 17.391], [5.764, 5.295, 19.367], [9.245, 2.808, 21.65], [3.964, 6.419, 19.006], [3.994, 1.398, 21.17], [5.75, 8.06, 21.642], [2.251, 5.283, 19.003], [3.999, 0.144, 22.752], [4.002, 9.176, 21.358], [9.225, 0.049, 19.385], [7.497, 1.188, 19.04], [0.497, 3.923, 21.36], [0.305, 1.165, 15.08], [0.366, 6.523, 15.073], [4.09, 7.794, 17.514], [9.228, 5.296, 19.373], [4.063, 1.177, 15.021], [4.111, 6.496, 15.022]]}, "run_times": ["melt and quench of 2 cells with the learned potential PET-MAD, 64 runs (150 atoms): 2,106 to 4,467 s each on 4 vCPUs (AMD EPYC, Intel Xeon).", "r²SCAN relaxation, 127 runs (150 atoms): 109 to 1,030 s each on 16 vCPUs (AMD EPYC, Intel Xeon).", "HSE06 single point, 4 runs (150 atoms): 405 to 669 s each on 16 vCPUs (AMD EPYC, Intel Xeon)."]}